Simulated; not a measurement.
{"property": "cleavage", "host": "HfN", "host_structure": "rock-salt", "plane": "(1 1 1)", "series": ["The cleavage of rock-salt HfN", "The cleavage of rock-salt crystals on (1 1 1)"], "definition": "The work of separation is the energy to part the crystal at a cut, per unit area, and so is the sum of the two new faces' energies. The rigid one moves the two sides apart with no atom relaxed, and the traction is its slope with the opening. The cut is the one with the lowest relaxed work that was found in the plane's own cell, and the lowest work also counts any wider cell that was searched. Griffith's toughness is the stress intensity at which a sharp mode-I crack on this plane releases the lowest work, by anisotropic elasticity in plane strain. It is given as a range over the directions of the crack's front. It leaves out lattice trapping and plastic flow, so a ductile metal's real toughness is far higher. The z axis is the plane's normal, so a slab's upper face is (1 1 1).", "method": "r²SCAN in VASP 6.6.1 (a patched build), on 12 atoms that are 15.7 Å thick, in a cell of 3.20 × 3.20 Å at 60°, with about 12.5 Å of vacuum once they're apart. The learned potential PET-MAD ranked 1 cut of the plane's own cell, and searched the lowest for other forms, in 58 relaxations from shakes and bursts of heat. It searched 1 doubled cell and the 2×2 one likewise, for reconstructions and stepped cuts, in 932 more. r²SCAN then relaxed the starts that are listed, and every value and structure here is DFT's. No atom was added or removed, and a reconstruction of a longer period would be missed. Forms in which N or O pairs as in a molecule were left out, where there was any other. Proposed forms in which a layer peels off were left out, since in a metastable crystal they begin another phase. So were clean faces on which the search's heat or hard shakes had put an atom on another element's site, or sunk one metal below another, which takes diffusion. The slab's middle, with 4 of its atoms, was held as in the crystal. The rest was relaxed on 81 k-points, and the energy is on 225 k-points, with Methfessel–Paxton smearing of 0.2 eV and, where its faces differ, a dipole correction. A relaxation had that only if the slab has a gap and its two vacuum levels differ by over 1 eV. The closed cell has the same points in the plane, and its cut was opened by lengthening its third vector, with fewer points along that as it opens, which can move the curve's tail by up to 3% of the work. All values are from plane waves to 600 eV and the PAW datasets Hf_sv_GW and N_GW_new. Stresses were corrected for the basis's Pulay stress. Moments, parallel on each face, were tried on any d elements among the atoms that lose bonds, and then also on any C or N that loses about three or more. A magnetic state is given if it's over 4 meV lower, so where moments are just setting in, a traction can be too high by a few per cent of the peak. PBEsol, RPBE and r²SCAN+rVV10 repeated the key energies, and the traction at r²SCAN's peak, as single points on its structures, strained to their own lattices, but for r²SCAN+rVV10, which is on r²SCAN's. The other functionals had the starting moments of r²SCAN's magnetic states, and tried no others. Bader's charges are from critic2. Neighbours are listed out to 2.76 Å, or to 1.22 times the nearest one's distance if that is more, and gaps are those on the k-mesh. There is no spin–orbit coupling, zero-point motion or temperature.", "known_errors": "The main method missed its check against published measurements, most of them taken from abstracts or at second hand: Griffith's toughness was off by 64% (1.3 MPa√m) at the median of 12 measured planes of metallic crystals, and too low in 9, as plastic flow adds to the real one, and the order was right in 60% of the pairs whose measurements differ by over 30%. The plane of lowest toughness was one that is seen to cleave most readily in 36 of 47 crystals. In a sample of planes, a finer k-mesh or a thicker slab moved the work by under 1%, but by 3% where a face reconstructs deeply. Single points in a second code, our DFT code, on the same structures gave most works within 2%, and all within about 4%. With dispersion a slab still attracts its images: twice the vacuum raised such functionals' works by up to 0.013 J/m², which is 3% of a layered crystal's. A harder search of the wider cells was then added wherever a wider form competes, except in metallic elements, but such a plane may have a still lower one. The traction is that of the cut of the lowest rigid work, and on the learned potential another cut's peak is over 10% lower in 4% of planes.", "doubts": ["Some of these results are doubtful; see the notes after them."], "rigid_work_of_separation_J_per_m2": {"r2SCAN": 9.35, "PBEsol": 9.55, "RPBE": 7.95, "r2SCAN+rVV10": 9.99}, "relaxed_work_of_separation_J_per_m2": {"r2SCAN": 5.37, "PBEsol": 6.18, "RPBE": 4.46, "r2SCAN+rVV10": 6.05}, "relaxed_work_of_separation_in_a_wider_cell_J_per_m2": {"r2SCAN": 5.06, "PBEsol": 5.68, "RPBE": 4.11, "r2SCAN+rVV10": 5.74}, "agreement_on_the_lowest_work": "The methods span 1.63 J/m², or 32% of their mean size.", "peak_traction_GPa": {"r2SCAN": 56.5, "PBEsol": 58.0, "RPBE": 48.9, "r2SCAN+rVV10": 58.3}, "agreement_on_the_traction": "The methods span 9.4 GPa, or 17% of their mean size.", "opening_at_the_peak_r2SCAN_ang": 0.72, "Griffith_toughness_r2SCAN_MPa_sqrt_m": [1.5, 1.51], "stiffness_along_the_normal_r2SCAN_GPa": 468, "cut": {"bonds_broken_in_the_cell": "3 Hf–N of 2.26 Å", "outermost_atoms": "1 N on the upper face and 1 Hf on the lower", "gap_between_its_atomic_planes_ang": 1.31, "bonds_broken_per_nm2": 33.9, "rigid_work_per_broken_bond_r2SCAN_eV": 1.72}, "perfect_crystal_r2SCAN": {"space_group": "Fm-3m (225)", "conventional_cell_to_which_the_indices_refer": {"a_ang": 4.523}, "atoms": [{"element": "Hf", "neighbours_ang": "6 N at 2.261", "bader_charge_e": 1.97}, {"element": "N", "neighbours_ang": "6 Hf at 2.261", "bader_charge_e": -1.97}]}, "rigid_opening_r2SCAN": {"columns": ["opening_ang", "energy_J_per_m2", "traction_GPa", "largest_moment_muB"], "rows": ["0 | 0.0 | 0.0 | –", "0.15 | 0.194 | 24.5 | –", "0.3 | 0.696 | 40.9 | –", "0.45 | 1.392 | 50.7 | –", "0.6 | 2.192 | 55.4 | –", "0.72 | 2.865 | 56.5 | –", "0.8 | 3.315 | 56.2 | –", "1.05 | 4.662 | 50.9 | –", "1.4 | 6.224 | 38.3 | –", "1.9 | 7.697 | 21.4 | –", "2.6 | 8.579 | 7.38 | 0.45", "3.6 | 8.991 | 2.1 | 0.41", "apart | 9.353 | – | 0.35"]}, "starts_on_the_coarser_mesh_r2SCAN": [{"start": "the rigid cut", "work_J_per_m2": 5.46}, {"start": "a trial of moments", "work_J_per_m2": 5.37, "ended": "as the one given"}, {"start": "a trial of moments that has some on C or N", "work_J_per_m2": 5.37}, {"start": "a shake of the best", "work_J_per_m2": 5.37}, {"start": "the potential's lowest", "cells": 4, "cut": "another, which is stepped", "work_J_per_m2": 5.15}, {"start": "the potential's lowest", "cells": 2, "cut": "another, which is stepped", "work_J_per_m2": 5.06, "ended": "as the one given"}], "relaxed_slab_r2SCAN": {"work_function_eV": {"upper_face": 6.3, "lower_face": 4.52}, "moment_muB_per_cell": 0.54, "outermost_atoms_of_the_upper_face": [{"element": "N", "depth_ang": 0.0, "moved_outwards_ang": -0.28, "moved_sideways_ang": 0.0, "neighbours_ang": "3 Hf at 2.002", "bader_charge_e": -1.56, "moment_muB": 0.0}, {"element": "Hf", "depth_ang": 0.78, "moved_outwards_ang": 0.25, "moved_sideways_ang": 0.0, "neighbours_ang": "3 N at 2.002, 3 N at 2.483", "bader_charge_e": 2.25, "moment_muB": 0.0}, {"element": "N", "depth_ang": 2.44, "moved_outwards_ang": -0.1, "moved_sideways_ang": 0.0, "neighbours_ang": "3 Hf at 2.200, 3 Hf at 2.483", "bader_charge_e": -1.85, "moment_muB": 0.0}], "outermost_atoms_of_the_lower_face": [{"element": "Hf", "depth_ang": 0.0, "moved_outwards_ang": 0.0, "moved_sideways_ang": 0.0, "neighbours_ang": "3 N at 2.267", "bader_charge_e": 0.93, "moment_muB": 0.31}, {"element": "N", "depth_ang": 1.32, "moved_outwards_ang": -0.01, "moved_sideways_ang": 0.0, "neighbours_ang": "3 Hf at 2.222, 3 Hf at 2.267", "bader_charge_e": -1.97, "moment_muB": 0.0}], "structure": {"cell_ang": [[3.198, 0.0, 0.0], [1.599, 2.77, 0.0], [0.0, 0.0, 26.9]], "atoms_ang": ["Hf 1.599 0.923 6.248", "N 0.000 0.000 7.564", "Hf 3.198 1.846 8.801", "N 1.599 0.923 10.139", "Hf 4.797 2.770 11.472", "N 3.198 1.846 12.778", "Hf 6.396 3.693 14.083", "N 4.797 2.770 15.389", "Hf 7.995 4.616 16.699", "N 6.396 3.693 17.895", "Hf 9.594 5.539 19.556", "N 7.995 4.616 20.331"]}}, "slab_in_the_wider_cell_r2SCAN": {"cell": "3.20 × 5.54 Å", "sort": "a stepped cut, which shares the atoms otherwise between the sides", "work_function_eV": 4.81, "outermost_atoms_of_either_face": [{"element": "N", "depth_ang": 0.0, "neighbours_ang": "1 Hf at 2.016, 2 Hf at 2.044", "bader_charge_e": -1.6}, {"element": "Hf", "depth_ang": 0.86, "neighbours_ang": "2 N at 2.044, 1 N at 2.351, 2 N at 2.373", "bader_charge_e": 1.83}, {"element": "Hf", "depth_ang": 1.02, "neighbours_ang": "1 N at 2.016, 2 N at 2.251, 1 N at 2.357", "bader_charge_e": 1.54}, {"element": "N", "depth_ang": 2.34, "neighbours_ang": "4 Hf at 2.250, 1 Hf at 2.292, 1 Hf at 2.351", "bader_charge_e": -1.89}, {"element": "N", "depth_ang": 2.35, "neighbours_ang": "1 Hf at 2.232, 2 Hf at 2.251, 1 Hf at 2.357, 2 Hf at 2.373", "bader_charge_e": -1.92}], "structure": {"cell_ang": [[3.198, 0.0, 0.0], [0.0, 5.539, 0.0], [0.0, 0.0, 28.2]], "atoms_ang": ["Hf -3.197 1.771 7.540", "Hf -1.598 4.625 7.382", "N 0.001 0.029 6.525", "N 0.001 3.711 8.878", "Hf -4.796 2.794 10.170", "Hf -3.197 5.536 10.163", "N -1.598 0.907 8.868", "N -1.598 4.616 11.465", "Hf -6.395 3.692 12.777", "Hf -4.796 6.462 12.777", "N -3.197 1.850 11.457", "N -3.197 5.539 14.083", "Hf -7.994 4.616 15.388", "Hf -6.395 7.385 15.388", "N -4.796 2.769 14.083", "N -4.796 6.458 16.709", "Hf -9.593 5.514 17.995", "Hf -7.994 8.311 18.002", "N -6.395 3.692 16.701", "N -6.395 7.401 19.297", "Hf -11.192 6.537 20.625", "Hf -9.593 9.222 20.784", "N -7.994 4.597 19.288", "N -7.994 8.279 21.640"]}}, "notes_on_the_results": {"doubts": ["From either of two starts, a single point for PBEsol's value kept under half the moments of the state that it repeats, so it may be another magnetic state's.", "From either of two starts, a single point for RPBE's value kept under half the moments of the state that it repeats, so it may be another magnetic state's.", "r²SCAN gave the host's atoms at the faces moments of up to 0.35 μB, though the crystal isn't a magnet. It tends to overstate metals' magnetism."]}, "run_times": ["r²SCAN relaxation of the crystal, in VASP (2 atoms): 272 s on 16 vCPUs (AMD EPYC).", "a search of cuts and their faces on the learned potential PET-MAD (12 atoms): 114 s on 16 vCPUs (AMD EPYC).", "r²SCAN relaxation of a slab, in VASP, 4 runs (12 atoms): 381 to 828 s each on 16 vCPUs (AMD EPYC).", "r²SCAN relaxation of a slab, from a shake, in VASP (12 atoms): 2,321 s on 16 vCPUs (AMD EPYC).", "r²SCAN single point of the closed cell, in VASP (12 atoms): 265 s on 16 vCPUs (AMD EPYC).", "r²SCAN single point of a slab, in VASP, 4 runs (12 atoms): 635 to 1,119 s each on 16 vCPUs (AMD EPYC, Intel Xeon).", "r²SCAN single point of a partly opened cut, in VASP, 11 runs (12 atoms): 165 to 969 s each on 16 vCPUs (AMD EPYC).", "PBEsol relaxation of the crystal, in VASP (2 atoms): 43 s on 16 vCPUs (AMD EPYC).", "PBEsol single point of the closed cell, in VASP (12 atoms): 65 s on 16 vCPUs (AMD EPYC).", "PBEsol single point of a slab, in VASP, 4 runs (12 atoms): 325 to 614 s each on 16 vCPUs (AMD EPYC).", "PBEsol single point of a partly opened cut, in VASP (12 atoms): 120 s on 16 vCPUs (AMD EPYC).", "RPBE relaxation of the crystal, in VASP (2 atoms): 23 s on 16 vCPUs (AMD EPYC).", "RPBE single point of the closed cell, in VASP (12 atoms): 76 s on 16 vCPUs (AMD EPYC).", "RPBE single point of a slab, in VASP, 4 runs (12 atoms): 340 to 752 s each on 16 vCPUs (AMD EPYC, Intel Xeon).", "RPBE single point of a partly opened cut, in VASP (12 atoms): 128 s on 16 vCPUs (AMD EPYC).", "r²SCAN+rVV10 single point of the closed cell, in VASP (12 atoms): 184 s on 16 vCPUs (AMD EPYC).", "r²SCAN+rVV10 single point of a slab, in VASP, 4 runs (12 atoms): 534 to 1,060 s each on 16 vCPUs (AMD EPYC).", "r²SCAN+rVV10 single point of a partly opened cut, in VASP (12 atoms): 219 s on 16 vCPUs (AMD EPYC).", "a search of faces in a wider cell on the learned potential PET-MAD, 4 runs (24 to 48 atoms): 292 to 2,250 s each on 16 vCPUs (AMD EPYC, Intel Xeon).", "r²SCAN relaxation of a slab, in VASP, 6 runs (24 to 48 atoms): 675 to 6,030 s each on 32 vCPUs (AMD EPYC, Intel Xeon).", "r²SCAN trial of moments, in VASP, 2 runs (24 atoms): 485 to 885 s each on 32 vCPUs (AMD EPYC).", "r²SCAN single point of a slab, in VASP, 3 runs (24 atoms): 808 to 1,643 s each on 32 vCPUs (AMD EPYC, Intel Xeon).", "PBEsol single point of a slab, in VASP, 3 runs (24 atoms): 507 to 2,691 s each on 32 vCPUs (AMD EPYC, Intel Xeon).", "RPBE single point of a slab, in VASP, 3 runs (24 atoms): 409 to 1,813 s each on 32 vCPUs (AMD EPYC).", "r²SCAN+rVV10 single point of a slab, in VASP, 3 runs (24 atoms): 713 to 3,164 s each on 32 vCPUs (AMD EPYC, Intel Xeon).", "r²SCAN phonons and stiffness of the unstrained crystal, in VASP (32 atoms): 1,156 s on 32 vCPUs (AMD EPYC)."]}